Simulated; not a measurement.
{"formula": "NbRu5Si4", "space_group": "P4/mmm", "property": "Mössbauer parameters", "of": {"nucleus": "99Ru"}, "method": {"name": "r²SCAN", "program": "dft", "known_error": "In our tests its isomer shifts missed 11 measured ones by 0.06 mm/s on average, of a range of 1.9."}, "notes": ["The parameters are for atoms at rest. Velocities are for the γ ray of 89.4 keV. The coupling is eQVzz, for the excited level's tabulated quadrupole moment Q of +231 mb (Stone, IAEA, INDC(NDS)-0833, 2021). A site's number counts its element's sites in the structure's order.", "The isomer shift is against Ru metal, from the density at the nucleus by a straight line that is fitted to the measured shifts of 11 sites. Four of those are complex ions, which we calculated in salts of our own choice. We haven't compared this nucleus's calculated couplings with measured ones."], "caution": "Some of these results are doubtful; see the notes after them.", "structure": {"cell": {"a": 2.908, "c": 15.391}, "sites": [["Nb", "1a", 0, 0, 0], ["Ru", "1d", 0.5, 0.5, 0.5], ["Ru", "2h", 0.5, 0.5, 0.1249], ["Ru", "2h", 0.5, 0.5, 0.3123], ["Si", "2g", 0, 0, 0.2109], ["Si", "2g", 0, 0, 0.4042]], "relaxed_in": "r²SCAN", "starting_structure": "a calculated one from the Alexandria database"}, "values": {"sites": {"Ru1": {"isomer_shift_mm_per_s": -0.44, "quadrupole_coupling_mm_per_s": -0.07, "Vzz_1e21_V_per_m2": -0.9, "asymmetry": 0, "Vzz_axis": "along c"}, "Ru2": {"isomer_shift_mm_per_s": -0.19, "quadrupole_coupling_mm_per_s": -0.02}, "Ru3": {"isomer_shift_mm_per_s": -0.45, "quadrupole_coupling_mm_per_s": -0.12, "Vzz_1e21_V_per_m2": -1.57, "asymmetry": 0, "Vzz_axis": "along c"}}, "mean_isomer_shift_mm_per_s": -0.35}, "ground_state": {"method": "r²SCAN", "program": "dft", "energy_above_hull_meV_per_atom": 20, "magnetic_order": "none"}, "notes_on_the_results": {"notes": ["At Ru1, a coarser mesh of k-points changes the quadrupole coupling by 0.01 mm/s.", "At Ru2, a coarser mesh of k-points changes the quadrupole coupling by 0.01 mm/s.", "So its gradient, in 10²¹ V/m², isn't given as a value: Vzz = −0.25 along c and η = 0.", "At Ru3, a coarser mesh of k-points changes the quadrupole coupling by 0.01 mm/s.", "By Löwdin's projections, Ru1's d orbitals hold 7.58 electrons, and dxy + dx²−y² − (dxz + dyz)/2 − dz² is +0.01, with z along the axis of Vzz; Ru2's d orbitals hold 7.49 electrons, and dxy + dx²−y² − (dxz + dyz)/2 − dz² is −0.03, with z along the axis of Vzz; Ru3's d orbitals hold 7.59 electrons, and dxy + dx²−y² − (dxz + dyz)/2 − dz² is 0.00, with z along the axis of Vzz. These counts move charge from anions to cations, so they compare only between sites with like neighbours, and to about 0.03 electron. A positive imbalance makes Vzz more positive, but uneven p orbitals, which aren't counted, often outweigh it."]}, "run_times": {"this_property": ["r²SCAN single point with electric field gradients (10 atoms, 3,136 k-points): 16 s on 16 vCPUs (AMD EPYC).", "r²SCAN single point with electric field gradients (10 atoms, 1,452 k-points): 24 s on 4 vCPUs (AMD EPYC).", "r²SCAN single point (10 atoms, 676 k-points): 23 s on 4 vCPUs (AMD EPYC).", "Together these used 7.4 vCPU-minutes."]}}